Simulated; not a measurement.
{"material": "amorphous SiO₂/largely crystalline HfO₂ with an oxide layer of 75% Ta and 25% Be", "family": "dipole layers between amorphous silica and largely crystalline hafnia", "design": {"dopant": "Ta", "codopant": "Be", "share": 25}, "added_cations_1e14_per_cm2": {"Be": 1.81, "Ta": 5.44}, "method": "Learned potentials made this structure. NEP89 quenched the two films, and PET-MAD relaxed them, and then, with every mass set to 25 u, melted the middle of the stack at 5000 K, held it at 3200 K for 4.5 ps, cooled it to 1400 K in 9 ps and then to 100 K, and relaxed it. r²SCAN at 500 eV (PAW, Γ point, dipole correction) then relaxed it for up to 12 steps, towards 0.12 eV/Å. Atoms tagged 0 stayed where the potentials put them, and those tagged 2 moved as one body. The undoped stacks' and crystalline oxides' values were calculated beforehand in the DFT code, with the same PAW files. A threshold shift is the vacuum step of a blank, which is the same stack with a layer of HfO₂, less this stack's.", "check_against_measurements": "This method missed its check: for six elements, differences between mean shifts were 0.32 V off, where 0.25 was allowed and predicting no change gives 0.44. That supports a large change's direction, and not its size. The other quantities are unchecked. No measured shift was compared for Be.", "limits": "There is no silicon channel, gate metal or fixed charge, and the layer was put at the interface by hand. The potentials have no explicit long-range electrostatics. PET-MAD's energies favour large dipoles more than r²SCAN's do, so it probably exaggerates differences between layers. The slab's free faces can set its gap. The melt's height is fixed by an assumed volume for each oxide, which the added thickness mostly repeats.", "note": "This is one small glass. Its step scatters from glass to glass by 0.6 to 1.2 V, depending on the layer, so only the mean of many is a prediction. A state's shares are as the DFT code divides it among the atoms, and another division would give other shares.", "zero_of_the_shifts": "The blank only adds HfO₂ to HfO₂, which should shift nothing, yet its vacuum step lies 0.26 ± 0.05 V from that of the stack with no layer, for an unknown cause. So the zero of these shifts is unsure by about that much, and those from the blank were mostly more negative than the measured ones. This layer's mean shift is negative from the blank and positive from the stack with no layer, so the calculation doesn't show which way it moves a threshold.", "threshold_shift_of_all_cells_V": {"mean": -0.051, "standard_error": 0.069, "cells": 128, "mean_from_the_stack_with_no_layer": 0.214}, "r2SCAN": {"vacuum_step_hafnia_less_silica_eV": -0.897, "slab_gap_eV": 3.452, "highest_filled_state_shares": {"O": 0.94, "Si": 0.0, "Hf": 0.06, "Be": 0.0, "Ta": 0.0}, "lowest_empty_state_shares": {"O": 0.36, "Si": 0.0, "Hf": 0.05, "Be": 0.0, "Ta": 0.58}, "threshold_shift_V": -0.728, "largest_force_left_eV_per_angstrom": 0.102, "dopants": {"Be": {"effective_coordination_number": 3.23, "oxygen_bond_angstrom": 1.605, "share_of_its_oxygens_on_Si": 0.57, "share_of_its_oxygens_on_Hf": 0.29}, "Ta": {"effective_coordination_number": 5.05, "oxygen_bond_angstrom": 1.941, "share_of_its_oxygens_on_Si": 0.59, "share_of_its_oxygens_on_Hf": 0.31}}, "Si_O_Si_bridges": 39, "oxygens_on_one_Si": 18, "O_O_bonds": 0}, "structure_from_the_learned_potentials": {"cell_angstrom": [10.5, 10.5, 29.0], "elements": "O Si O O O O O O O O O O O Si Si Si O O Si Si O O O O Si Si O Si Si O Si O Si O O O O Si O Si Si O O O Si O O O O O Si O O O O O O O Si O Si O Si O O Si Si Si Si O O O O Hf O O O Hf O O O Hf O O Hf O O Hf Hf O O Hf O O O O Hf O O O O Hf Hf O Hf O Hf Hf O Hf O O O Hf O O Hf O O Hf O O O Hf Hf O Hf O O O O Hf Hf O O Hf O O O O O Hf O O Be O O O O O Ta O O Ta Ta Be O O O O O Ta Ta Ta O O O O O", "tags": "1001100011101111001100100000111001101100011111010110100111100001110011001211212221112211222111111221212222212112122211212211211122122112211122211111111111111111111111111", "positions_angstrom": [[6.92, 9.112, 11.417], [8.002, 7.991, 6.02], [7.133, 3.147, 7.391], [7.921, 6.482, 9.382], [0.742, 4.441, 9.619], [8.863, 3.274, 5.484], [6.727, 7.056, 5.634], [1.797, 2.548, 8.47], [8.295, 7.463, 12.712], [4.231, 5.102, 12.679], [2.259, 9.646, 17.74], [3.029, 1.208, 6.556], [5.537, 1.95, 14.524], [5.775, 10.182, 11.823], [5.535, 5.394, 16.459], [0.784, 6.668, 14.99], [7.755, 9.486, 5.359], [6.931, 1.698, 5.135], [4.749, 4.608, 11.221], [2.534, 7.831, 11.477], [6.109, 5.636, 7.767], [7.339, 0.576, 7.495], [0.829, 3.654, 16.269], [2.779, 5.827, 8.372], [5.842, 5.8, 6.18], [6.678, 1.872, 8.262], [9.803, 2.257, 7.939], [6.895, 0.259, 5.936], [4.589, 9.016, 9.458], [3.427, 7.71, 12.904], [7.329, 7.776, 14.009], [10.271, 7.116, 8.152], [10.006, 3.238, 6.621], [9.489, 9.713, 12.274], [5.802, 3.408, 11.472], [5.298, 10.439, 5.938], [5.574, 5.728, 10.402], [7.011, 2.347, 11.344], [10.113, 4.796, 7.067], [2.876, 5.554, 6.772], [8.895, 7.682, 8.81], [7.177, 2.003, 9.772], [8.465, 2.724, 11.952], [4.944, 10.253, 10.448], [8.464, 8.664, 11.612], [0.165, 3.646, 13.027], [8.03, 8.326, 7.605], [3.362, 4.308, 10.413], [1.516, 6.285, 6.187], [1.858, 6.444, 10.943], [10.07, 2.436, 12.097], [4.183, 9.732, 8.104], [6.561, 1.039, 12.162], [0.881, 2.665, 5.972], [4.234, 6.1, 6.049], [9.173, 8.519, 10.149], [10.07, 5.51, 14.969], [3.413, 8.213, 10.191], [2.162, 5.262, 9.808], [3.01, 3.944, 6.579], [10.464, 6.344, 6.728], [6.355, 4.455, 5.364], [4.367, 0.51, 7.142], [5.935, 6.964, 13.795], [0.076, 2.137, 10.58], [6.315, 6.436, 9.16], [2.219, 2.569, 6.891], [7.271, 3.165, 5.779], [0.389, 2.866, 9.175], [5.731, 7.945, 9.089], [9.401, 7.14, 5.722], [5.075, 1.674, 8.044], [0.395, 7.19, 20.052], [9.21, 10.035, 23.437], [3.993, 7.158, 20.198], [9.132, 9.718, 17.824], [5.71, 8.572, 22.044], [9.121, 5.708, 19.751], [2.21, 0.794, 21.857], [2.21, 3.32, 22.046], [7.46, 0.829, 23.813], [7.398, 8.494, 18.651], [0.143, 1.274, 13.149], [5.807, 7.15, 18.355], [7.459, 7.453, 22.334], [3.958, 6.079, 23.805], [7.169, 5.337, 16.398], [3.915, 3.064, 18.453], [2.21, 10.037, 23.439], [3.961, 8.887, 23.865], [9.208, 0.789, 21.854], [5.774, 0.675, 19.694], [7.516, 1.845, 20.207], [0.319, 7.27, 16.458], [3.874, 1.893, 20.2], [7.531, 7.229, 20.243], [2.62, 0.614, 16.295], [3.96, 0.829, 23.809], [2.21, 8.57, 22.047], [3.597, 2.386, 16.224], [5.71, 6.046, 21.852], [2.261, 5.714, 19.761], [3.96, 2.204, 22.338], [9.21, 3.315, 22.049], [5.71, 4.788, 23.434], [7.457, 3.639, 23.864], [3.958, 7.455, 22.336], [0.51, 3.316, 18.352], [7.459, 8.887, 23.861], [4.066, 8.375, 18.548], [5.749, 9.616, 18.271], [0.461, 3.636, 23.864], [7.587, 9.905, 19.989], [5.711, 10.038, 23.437], [9.211, 8.566, 22.046], [0.457, 6.077, 23.814], [9.176, 0.716, 19.736], [4.012, 4.565, 20.033], [9.213, 6.039, 21.853], [2.157, 0.494, 19.766], [2.204, 6.043, 21.855], [3.96, 3.638, 23.864], [2.247, 4.341, 18.273], [0.572, 8.282, 18.349], [0.459, 7.45, 22.339], [4.422, 10.128, 15.911], [5.729, 5.657, 19.763], [0.446, 9.873, 19.681], [0.46, 8.886, 23.865], [7.459, 6.08, 23.805], [8.95, 2.33, 15.298], [2.209, 4.787, 23.437], [7.459, 2.202, 22.339], [2.314, 7.195, 18.333], [5.13, 4.678, 17.838], [0.46, 2.201, 22.338], [5.71, 3.321, 22.043], [8.109, 7.464, 15.394], [0.726, 1.182, 15.775], [0.44, 1.951, 20.157], [5.712, 0.795, 21.857], [9.21, 4.786, 23.438], [0.458, 0.827, 23.809], [5.486, 1.88, 18.208], [3.214, 9.417, 13.257], [4.905, 4.523, 15.178], [9.562, 1.748, 17.935], [9.517, 4.734, 17.788], [0.522, 7.826, 13.886], [4.702, 6.747, 16.04], [0.414, 9.71, 13.528], [9.754, 9.865, 15.045], [2.248, 10.086, 14.354], [9.144, 0.582, 16.382], [8.944, 6.042, 16.454], [4.654, 2.959, 15.261], [0.389, 4.636, 19.94], [6.979, 9.364, 14.076], [3.848, 9.853, 19.878], [2.161, 1.734, 18.16], [1.802, 9.205, 12.004], [0.146, 2.818, 14.825], [5.848, 0.192, 14.917], [4.164, 6.27, 14.159], [7.29, 0.441, 16.182], [8.975, 7.153, 18.131], [4.71, 10.032, 13.078], [2.3, 6.13, 14.782], [7.447, 4.699, 19.769]]}, "structure_after_r2SCAN": {"cell_angstrom": [10.5, 10.5, 29.0], "elements": "O Si O O O O O O O O O O O Si Si Si O O Si Si O O O O Si Si O Si Si O Si O Si O O O O Si O Si Si O O O Si O O O O O Si O O O O O O O Si O Si O Si O O Si Si Si Si O O O O Hf O O O Hf O O O Hf O O Hf O O Hf Hf O O Hf O O O O Hf O O O O Hf Hf O Hf O Hf Hf O Hf O O O Hf O O Hf O O Hf O O O Hf Hf O Hf O O O O Hf Hf O O Hf O O O O O Hf O O Be O O O O O Ta O O Ta Ta Be O O O O O Ta Ta Ta O O O O O", "tags": "1001100011101111001100100000111001101100011111010110100111100001110011001211212221112211222111111221212222212112122211212211211122122112211122211111111111111111111111111", "positions_angstrom": [[6.954, 9.078, 11.355], [8.002, 7.991, 6.02], [7.133, 3.147, 7.391], [7.929, 6.48, 9.388], [0.734, 4.434, 9.61], [8.863, 3.274, 5.484], [6.727, 7.056, 5.634], [1.797, 2.548, 8.47], [8.343, 7.454, 12.672], [4.232, 5.043, 12.632], [2.298, 9.622, 17.619], [3.029, 1.208, 6.556], [5.575, 1.948, 14.409], [5.812, 10.139, 11.788], [5.598, 5.355, 16.355], [0.816, 6.659, 14.876], [7.755, 9.486, 5.359], [6.931, 1.698, 5.135], [4.75, 4.562, 11.179], [2.553, 7.814, 11.433], [6.109, 5.636, 7.767], [7.339, 0.576, 7.495], [0.864, 3.658, 16.173], [2.779, 5.827, 8.372], [5.842, 5.8, 6.18], [6.678, 1.872, 8.262], [9.803, 2.257, 7.939], [6.895, 0.259, 5.936], [4.604, 8.995, 9.438], [3.459, 7.69, 12.84], [7.349, 7.759, 13.95], [10.271, 7.116, 8.152], [10.006, 3.238, 6.621], [9.505, 9.731, 12.228], [5.793, 3.352, 11.422], [5.298, 10.439, 5.938], [5.58, 5.693, 10.382], [7.025, 2.317, 11.33], [10.113, 4.796, 7.067], [2.876, 5.554, 6.772], [8.895, 7.682, 8.81], [7.201, 1.976, 9.759], [8.474, 2.71, 11.933], [4.971, 10.227, 10.423], [8.498, 8.658, 11.584], [0.198, 3.641, 12.942], [8.03, 8.326, 7.605], [3.359, 4.273, 10.374], [1.516, 6.285, 6.187], [1.86, 6.428, 10.922], [10.08, 2.425, 12.047], [4.183, 9.732, 8.104], [6.605, 0.991, 12.134], [0.881, 2.665, 5.972], [4.234, 6.1, 6.049], [9.21, 8.524, 10.126], [10.093, 5.518, 14.838], [3.428, 8.173, 10.139], [2.162, 5.244, 9.796], [3.01, 3.944, 6.579], [10.464, 6.344, 6.728], [6.355, 4.455, 5.364], [4.367, 0.51, 7.142], [5.965, 6.941, 13.692], [0.08, 2.106, 10.54], [6.325, 6.426, 9.16], [2.219, 2.569, 6.891], [7.271, 3.165, 5.779], [0.384, 2.864, 9.158], [5.749, 7.933, 9.071], [9.401, 7.14, 5.722], [5.075, 1.674, 8.044], [0.438, 7.164, 19.926], [9.253, 9.998, 23.304], [4.047, 7.128, 20.058], [9.162, 9.704, 17.705], [5.753, 8.535, 21.911], [9.156, 5.683, 19.63], [2.253, 0.758, 21.724], [2.254, 3.283, 21.912], [7.504, 0.792, 23.68], [7.441, 8.466, 18.51], [0.18, 1.264, 13.08], [5.855, 7.114, 18.202], [7.502, 7.416, 22.2], [4.001, 6.043, 23.672], [7.223, 5.274, 16.265], [3.953, 3.046, 18.345], [2.253, 10.0, 23.305], [4.004, 8.851, 23.732], [9.251, 0.752, 21.721], [5.815, 0.645, 19.556], [7.556, 1.81, 20.063], [0.36, 7.249, 16.342], [3.912, 1.865, 20.071], [7.568, 7.2, 20.103], [2.648, 0.605, 16.194], [4.003, 0.792, 23.676], [2.253, 8.533, 21.913], [3.598, 2.376, 16.067], [5.754, 6.009, 21.719], [2.305, 5.687, 19.636], [4.003, 2.168, 22.205], [9.253, 3.278, 21.916], [5.753, 4.752, 23.301], [7.5, 3.602, 23.731], [4.002, 7.419, 22.202], [0.549, 3.293, 18.253], [7.502, 8.85, 23.727], [4.106, 8.353, 18.417], [5.792, 9.584, 18.154], [0.504, 3.599, 23.731], [7.633, 9.865, 19.856], [5.754, 10.001, 23.304], [9.255, 8.53, 21.913], [0.5, 6.04, 23.681], [9.211, 0.68, 19.615], [4.058, 4.538, 19.916], [9.256, 6.002, 21.72], [2.198, 0.467, 19.646], [2.247, 6.007, 21.722], [4.004, 3.602, 23.73], [2.285, 4.314, 18.164], [0.622, 8.265, 18.237], [0.502, 7.413, 22.206], [4.466, 10.119, 15.834], [5.773, 5.638, 19.636], [0.49, 9.846, 19.555], [0.504, 8.849, 23.732], [7.502, 6.043, 23.672], [8.988, 2.331, 15.206], [2.253, 4.751, 23.304], [7.502, 2.165, 22.206], [2.354, 7.17, 18.208], [5.184, 4.637, 17.724], [0.503, 2.164, 22.205], [5.753, 3.285, 21.91], [8.098, 7.46, 15.352], [0.746, 1.162, 15.687], [0.488, 1.921, 20.03], [5.756, 0.759, 21.723], [9.253, 4.75, 23.304], [0.501, 0.79, 23.676], [5.496, 1.833, 18.061], [3.222, 9.425, 13.167], [4.953, 4.494, 15.077], [9.604, 1.725, 17.826], [9.551, 4.709, 17.681], [0.57, 7.823, 13.777], [4.744, 6.706, 15.94], [0.447, 9.717, 13.466], [9.782, 9.829, 14.967], [2.279, 10.091, 14.273], [9.169, 0.577, 16.282], [8.988, 6.011, 16.348], [4.681, 2.943, 15.147], [0.429, 4.612, 19.826], [6.994, 9.346, 13.991], [3.882, 9.822, 19.746], [2.207, 1.712, 18.037], [1.857, 9.213, 11.94], [0.189, 2.807, 14.74], [5.87, 0.196, 14.824], [4.197, 6.25, 14.082], [7.316, 0.433, 16.084], [9.028, 7.129, 18.006], [4.722, 10.014, 13.018], [2.325, 6.108, 14.694], [7.487, 4.674, 19.646]]}, "run_times": ["melt and quench of 2 cells with the learned potential PET-MAD, 64 runs (169 atoms): 2,091 to 5,476 s each on 4 vCPUs (AMD EPYC, Intel Xeon).", "r²SCAN relaxation, 128 runs (169 atoms): 141 to 1,250 s each on 16 vCPUs (AMD EPYC, Intel Xeon).", "HSE06 single point, 4 runs (169 atoms): 439 to 1,078 s each on 16 vCPUs (AMD EPYC, Intel Xeon)."]}